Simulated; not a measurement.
{"formula": "Bi3(TeO6)(BO3)", "space_group": "P6_3", "property": "spontaneous polarisation and its reversal", "method": {"name": "r²SCAN, with a search for a non-polar structure from which the Berry phase could be followed, at 0 K", "program": "The DFT code, with our own scripts for that search", "known_error": "In our tests on eight crystals a second program repeated the reference's energy within about 4 meV per atom, but those references all had sound paths to their crystals, and lay less than 200 meV per atom above them."}, "notes": ["The reference was relaxed with its symmetry held, and is given with its own axes, origin and order of sites.", "Of five far references that were found, DFT was given only the two that a learned potential, PET-OMat, chose after relaxing each itself. No value here is the potential's.", "The values leave out spin–orbit coupling.", "The remaining notes are on the crystal's structure and ground state.", "With spin–orbit coupling a gap in r²SCAN is usually too narrow, so it needn't be nearer the real one than the gap without."], "caution": "Some of these results are doubtful; see the notes after them.", "values": {"spontaneous_polarisation_μC_per_cm2": null, "switching_barrier_upper_bound_meV_per_atom": null, "polar_well_depth_upper_bound_meV_per_atom": null, "ideal_switching_field_upper_bound_MV_per_cm": null, "reference_energy_above_the_crystal_meV_per_atom": 540, "reference_structure": {"space_group": "P6_322", "cell": {"a": 9.905, "c": 5.107}, "sites": [["Bi", "6g", 0.6931, 0, 0], ["B", "2b", 0, 0, 0.25], ["Te", "2c", "1/3", "2/3", 0.25], ["O", "6h", 0.0811, 0.1622, 0.25], ["O", "6h", 0.4464, 0.8928, 0.25], ["O", "6h", 0.8005, 0.601, 0.25]]}}, "structure": {"cell": {"a": 8.798, "c": 5.87}, "sites": [["Bi", "6c", 0.0491, 0.3466, 0], ["B", "2a", 0, 0, 0.1851], ["Te", "2b", "1/3", "2/3", 0.5275], ["O", "6c", 0.079, 0.1799, 0.6798], ["O", "6c", 0.1249, 0.5842, 0.7161], ["O", "6c", 0.2141, 0.7538, 0.3395]], "relaxed_in": "r²SCAN", "starting_structure": "a measured one from the Crystallography Open Database"}, "ground_state": {"method": "r²SCAN", "program": "dft", "energy_above_hull_meV_per_atom": 0, "magnetic_order": "none"}, "notes_on_the_results": {"notes": ["No polarisation or barrier is given. The reference is a non-polar structure halfway to the reversed crystal, but it has no gap, or one under 0.15 eV, in r²SCAN (whose gaps are usually too narrow). Each atom is taken straight to a nearby place of its kind in the reversed copy, so routes on which a group turns far, and most on which layers slide, aren't tried.", "The reference lies so high that it says little of how firmly the crystal is polar, and no depth is given for the polar well.", "The search went on to far references, which take a large shear, or a shift of over 1.2 Å for some atom or 0.56 Å as a root mean square. Their paths' values are printed only for comparison, since a real crystal may well not switch by so long a route.", "A far one, in space group P6_322, lies 340 meV per atom above the crystal. Its unrelaxed path's barrier is 352 meV per atom, and it carries 3.8 μC/cm².", "A far one, in space group P6_3/m, lies 513 meV per atom above the crystal. Its unrelaxed path's barrier is 513 meV per atom, and it carries 67.9 μC/cm².", "The remaining notes are on the crystal's structure and ground state.", "Without spin–orbit coupling, a wide gap in r²SCAN of an oxide of Bi is typically within about 10% of the measured edge of absorption."]}, "run_times": {"this_property": ["r²SCAN relaxation, 5 runs (28 atoms): from 7 s (45 k-points, 2 steps) to 37 s (128 k-points, 6 steps) on 16 vCPUs (AMD EPYC), summing to 1.8 min.", "r²SCAN single point, 2 runs (28 atoms): 9 s (200 k-points) and 27 s (250 k-points) on 16 vCPUs (AMD EPYC).", "r²SCAN single point (28 atoms, 112 k-points): 64 s on 4 vCPUs (AMD EPYC).", "The learned potential PET-OMat, screening of polarisation-switching paths (28 atoms, 5 paths): 45 s on 4 vCPUs (AMD EPYC).", "r²SCAN single point with band energies, 3 runs (28 atoms): from 11 s (36 k-points, bands at 26 k-points) to 23 s (36 k-points, bands at 46 k-points) on 16 vCPUs (AMD EPYC), summing to 46 s.", "r²SCAN single point with band energies (28 atoms, 45 k-points, bands at 10 k-points): 19 s on 4 vCPUs (AMD EPYC).", "r²SCAN single point with Berry-phase polarisation, 22 runs (28 atoms): from 81 s (45 k-points) to 4.0 min (96 k-points) on 4 vCPUs (AMD EPYC), summing to 46 min.", "Together these used 4.1 vCPU-hours."]}}